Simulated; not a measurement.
{"material": "amorphous Ti₄₇Zn₃₄Nb₁₉ oxide", "family": "optical oxide films and glasses", "design": {"base": "Ti", "second": "Zn", "second_percent": 34, "third": "Nb", "third_percent": 19, "fourth": null, "fourth_percent": 0}, "nominal_atomic_percent": {"Nb": 6.9, "O": 63.7, "Ti": 17.06, "Zn": 12.34}, "method": "The learned potential PET-MAD-S 1.6 cooled 6 melts of about 97 atoms (starting temperature 2800 to 3900 K) at 62 to 86 K/ps, with its pressure corrected to DFT's, to 45% of their starting temperature, and then to 300 K in a few ps. r²SCAN+rVV10 then relaxed each glass's atoms and volume at 0 K. Springs kept the hot anions from pairing. So fast a quench leaves more disorder than a real glass has, and the composition may really crystallise or unmix. VASP then calculated the cells in r²SCAN+rVV10 at one k-point, without spin. A learned potential proposes how the ions follow a strain or a field, and directions in which it slides are pinned. That can leave one cell's modulus a fifth too high. The moduli are Voigt's averages, an upper bound. Neighbours are counted within 1.32 times the cation's usual distance to its three nearest anions, and their means are over the cations. The mean bond length averages each kind of bond's median. The formation energy is from the elements' crystals and molecules, with no correction. The electrons' responses are plain r²SCAN's. The spectrum is of independent electrons on a finer mesh, with the empty bands raised by HSE06's shift. Tauc's line is fitted where α is 30,000 to 200,000 per cm, and no gap is given where it ends well below the cells' lowest transitions. The index is at 633 nm, from ε∞ in a finite field, with that spectrum's dispersion.", "check_against_measurements": {"summary": "Against measurements on dense films and bulk glasses of oxides and oxynitrides, this method's mean error, and its root-mean-square error in a change, were: density 1% low and 5% (45 cases); Young's modulus 18% low and 21% (29 cases); index 1% high and 3% (34 cases); dielectric constant κ 3% low and 37% (76 cases); Tauc gap 13% low and 23% (31 cases, and 1 with no value). Over amorphous materials of all sorts, they were 1% high and 2% for 50 bond lengths, and 1% high and 13% for 53 coordination numbers. No formation energy or thermal conductivity was compared.", "properties": {"density": {"bar": "met", "least_change_taken_as_resolved": "12%"}, "Young's modulus": {"bar": "missed, with an error in a change of 21% (23% among films), against a bar of 11% and 64% for predicting no change", "least_change_taken_as_resolved": "26%"}, "refractive index": {"bar": "missed, with an error in a change of 4.1% among films, against a bar of 3.5% and 19% for predicting no change", "least_change_taken_as_resolved": "7%"}, "dielectric constant κ": {"bar": "missed, with an error in a change of 37% (45% among films), against a bar of 15% and 90% for predicting no change", "least_change_taken_as_resolved": "57%"}, "Tauc gap": {"bar": "missed, with an error in a change of 23%, against a bar of 9% and 39% for predicting no change", "least_change_taken_as_resolved": "26%"}, "mean bond length": {"bar": "missed, with an error in a change of 2.7% among films, against a bar of 2% and 22% for predicting no change", "least_change_taken_as_resolved": "4%"}, "mean coordination number": {"bar": "missed, with an error in a change of 13% (15% among films), against a bar of 10% and 69% for predicting no change", "least_change_taken_as_resolved": "17%"}}}, "density_g_per_cm3": {"mean": 4.592, "standard_error": 0.069, "cells": 6}, "youngs_modulus_gpa": {"mean": 104.891, "standard_error": 5.156, "cells": 6}, "refractive_index": {"mean": 2.253, "standard_error": 0.034, "cells": 4}, "static_dielectric_constant": {"mean": 25.201, "standard_error": 1.78, "cells": 4}, "tauc_gap_ev": {"mean": 4.022, "standard_error": 0.045, "cells": 4}, "mean_coordination": {"mean": 5.226, "standard_error": 0.059, "cells": 6}, "mean_bond_length_angstrom": {"mean": 1.958, "standard_error": 0.004, "cells": 6}, "formation_energy_ev_per_atom": {"mean": -2.775, "standard_error": 0.005, "cells": 6}, "neighbours": {"Nb": {"O": {"number": 5.875, "median_distance_angstrom": 1.985}}, "O": {"Nb": {"number": 0.632, "median_distance_angstrom": 1.985}, "Ti": {"number": 1.457, "median_distance_angstrom": 1.926}, "Zn": {"number": 0.89, "median_distance_angstrom": 1.991}}, "Ti": {"O": {"number": 5.42, "median_distance_angstrom": 1.926}}, "Zn": {"O": {"number": 4.597, "median_distance_angstrom": 1.991}}}, "spectrum": {"note": "Near and below the gap it includes the defect states that so fast a quench leaves.", "photon_energy_ev": [3.0, 3.5, 4.0, 4.5, 5.0, 5.5, 6.0, 6.5, 7.0], "epsilon_2": [0.0, 0.0, 0.022, 0.69, 2.747, 5.031, 6.147, 5.997, 5.576]}, "notes_on_the_results": {"remarks": ["HSE06's highest filled and lowest empty levels at Γ, which may be a defect's, lie 4.08, 4.06, 4.11, 3.70 eV apart in the cells. It puts the six levels on each side of the gap 1.22 eV further apart, on average, than r²SCAN does.", "Tauc's line is fitted to the cells' mean r²SCAN spectrum of independent electrons, raised by that much, where α is 30,000 to 200,000 cm⁻¹. α first reaches 10,000 cm⁻¹ at 4.20 eV and 100,000 cm⁻¹ at 4.70 eV.", "The cells' own indices are 2.346, 2.185, 2.246, 2.230, and those cells' mean density is 4.535 g/cm³."]}, "run_times": ["melt and quench on the learned potential PET-MAD-S 1.6, 6 runs (96 to 100 atoms): 3,799 to 6,730 s each on 4 vCPUs (AMD EPYC, Intel Xeon).", "r²SCAN+rVV10 relaxation in VASP, 6 runs (96 to 100 atoms): 653 to 6,330 s each on 16 vCPUs (AMD EPYC, Intel Xeon).", "r²SCAN response to a field in VASP, 4 runs (96 to 100 atoms): 1,853 to 3,252 s each on 16 vCPUs (AMD EPYC, Intel Xeon).", "r²SCAN+rVV10 force constants in VASP, 4 runs (96 to 100 atoms): 1,190 to 1,675 s each on 16 vCPUs (AMD EPYC, Intel Xeon).", "r²SCAN+rVV10 elastic constants in VASP, 6 runs (96 to 100 atoms): 1,774 to 3,761 s each on 16 vCPUs (AMD EPYC, Intel Xeon).", "HSE06 levels in VASP, 4 runs (96 to 100 atoms): 187 to 382 s each on 16 vCPUs (AMD EPYC, Intel Xeon).", "r²SCAN optical spectrum in VASP, 4 runs (96 to 100 atoms): 578 to 709 s each on 16 vCPUs (Intel Xeon)."]}